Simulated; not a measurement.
{"formula": "Sr2InRuO6", "space_group": "P2_1/c", "property": "relaxed structure and formation energy", "method": {"name": "r²SCAN", "program": "dft", "known_error": "On oxides and halides in our tests, it missed measured formation enthalpies by 0.07 eV per atom and volumes by 1% on average. Its competing phases and elements may have used any of our builds. Put on one zero, their energies agreed within 0.13 meV per atom in nine of ten, but about one magnetic run in fifty ended in another state."}, "notes": ["A learned potential took the relaxation's first steps, and DFT finished it. No distortion of lower symmetry was looked for, except any that an order of spins or orbitals brings, so the crystal may be unstable against one.", "The hull is built from a list of measured and predicted phases of these elements, in the same method. Most of those were relaxed by a learned potential and then loosely by DFT, which in a few left the potential's cell as it was.", "In our tests the cohesive energies of 22 transition metals missed by 0.4 eV per atom on average, and a compound carries its elements' errors in proportion.", "A label such as O1 counts that element's sites, in the structure's order.", "Our list of phases has no other structure of this formula, so none was compared.", "Its gap is called direct or indirect in the zone of the magnetic cell, which is twice as large as the crystal's primitive cell and folds its bands.", "The calculation leaves out spin–orbit coupling, which is strong on Ru, and can change or remove the moments, and with them the order and any gap.", "r²SCAN can choose the wrong magnetic order, or give one to a crystal that really has none."], "caution": "Some of these results are doubtful; see the notes after them.", "structure": {"cell": {"a": 5.689, "b": 5.7, "c": 9.83, "beta": 125.15}, "sites": [["Sr", "4e", 0.2563, 0.0308, 0.7503], ["In", "2a", 0, 0, 0], ["Ru", "2d", 0.5, 0, 0.5], ["O", "4e", 0.1938, 0.0133, 0.262], ["O", "4e", 0.2639, 0.7054, 0.0352], ["O", "4e", 0.3333, 0.2274, 0.0365]], "relaxed_in": "r²SCAN", "before_relaxation": {"source": "a calculated one from the Alexandria database", "space_group": "P2_1/c", "cell": {"a": 5.742, "b": 5.792, "c": 9.936, "beta": 125.07}, "sites": [["Sr", "4e", 0.2579, 0.0374, 0.7501], ["In", "2a", 0, 0, 0], ["Ru", "2d", 0.5, 0, 0.5], ["O", "4e", 0.1872, 0.0183, 0.262], ["O", "4e", 0.2624, 0.7014, 0.0382], ["O", "4e", 0.3419, 0.2239, 0.0408]]}}, "values": {"formation_energy_eV_per_atom": -2.221, "energy_above_hull_meV_per_atom": 0, "cohesive_energy_eV_per_atom": 5.15, "band_gap_eV": 1.35, "gap_is_direct": false, "least_direct_gap_eV": 1.36, "density_g_per_cm3": 6.21, "volume_Å3_per_atom": 13.03, "magnetic_order": "antiferromagnetic", "kind_of_order_is_decided_in_this_method": true, "net_moment_μB_per_formula_unit": 0.0, "dimensions_of_bonding": 3, "is_polar": false, "nearest_neighbours_Å": {"Ru–O": 1.95, "In–O": 2.14, "Sr–O": 2.51}, "neighbours": {"Sr": "10 O at 2.51 to 3.21 Å [2 more O at 3.34 to 3.36 Å]", "In": "6 O (4 at 2.14 and 2 at 2.15 Å) [InO₆ octahedron]", "Ru": "6 O (2 at 1.95 and 4 at 1.96 Å) [RuO₆ octahedron]", "O1": "1 Ru at 1.95 Å, 1 In at 2.14 Å (Ru–O–In 158°) and 4 Sr (2 at 2.51 to 2.63 and 2 at 3.13 to 3.21 Å)", "O2": "1 Ru at 1.96 Å, 1 In at 2.14 Å (Ru–O–In 158°) and 3 Sr (1 at 2.53, 1 at 2.74 and 1 at 2.84 Å)", "O3": "1 Ru at 1.96 Å, 1 In at 2.15 Å (Ru–O–In 157°) and 3 Sr (1 at 2.52, 1 at 2.75 and 1 at 2.82 Å)"}, "shortest_distances_of_other_pairs_Å": {"Sr–Ru": 3.34, "Sr–In": 3.35, "Sr–Sr": 3.98}, "lowest_mixture_of_other_formulas": [{"formula": "Sr4Ru2O9", "space_group": "P321", "share_of_atoms": 0.75, "formation_energy_eV_per_atom": -2.319, "structure_is_from": "the Materials Project"}, {"formula": "In2O3", "space_group": "Ia-3", "share_of_atoms": 0.25, "formation_energy_eV_per_atom": -1.851, "structure_is_from": "the Materials Project"}], "energy_above_that_mixture_meV_per_atom": -19}, "notes_on_the_results": {"notes": ["Through its 10 O, Sr shares faces with 2 Sr, 2 In and 2 Ru, edges with 4 Sr, 2 In and 2 Ru, and corners with 8 Sr. Through its 6 O, In shares faces with 4 Sr, edges with 4 Sr, and corners with 6 Ru. Through its 6 O, Ru shares faces with 4 Sr, edges with 4 Sr, and corners with 6 In.", "The formation energy is relative to fcc Sr (ferromagnetic in r²SCAN, unlike the real metal; the moments lower that metal by about 8 meV per Sr atom), tetragonal In, hcp Ru and O₂ molecules.", "The relaxed crystal is itself among the listed phases, one from our own calculations.", "Without a U, the gap in r²SCAN of a compound with moments on an open d shell can be several times too narrow."]}, "run_times": {"relaxation_and_ground_state": ["The learned potential PET-MAD, first guess at the structure, which DFT may not use (20 atoms): 15 s on 4 vCPUs (Intel Xeon).", "r²SCAN single point, 5 runs (20 atoms): from 11 s (36 k-points, light settings) to 29 s (36 k-points, spin-polarised, light settings) on 4 vCPUs (AMD EPYC), summing to 91 s.", "r²SCAN single point, 10 runs (spin-polarised): from 8 s (20 atoms, 36 k-points, light settings) to 35 s (40 atoms, 96 k-points) on 16 vCPUs (AMD EPYC), summing to 3.1 min.", "r²SCAN relaxation (20 atoms, 36 k-points, spin-polarised, 5 steps): 12 s on 16 vCPUs (AMD EPYC).", "r²SCAN single point with band energies, 2 runs (40 atoms, 96 k-points, spin-polarised): 50 s (bands at 14 k-points) and 66 s (bands at 78 k-points) on 16 vCPUs (AMD EPYC).", "Together these used 90 vCPU-minutes."]}}